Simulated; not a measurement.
{"formula": "InSb2Se4Br", "space_group": "C2/m", "property": "spin–orbit splittings at the band edges", "method": {"name": "r²SCAN with spin–orbit coupling", "program": "dft", "known_error": "In our tests on 11 semiconductors with no atom heavier than tellurium, r²SCAN's split-off energies were typically 5% under the measured ones (in Carrier and Wei, arXiv:cond-mat/0403409), while its gaps are usually too narrow, and its spin splittings have had only one test against measurement (Sakano et al., arXiv:1205.3005)."}, "notes": ["The bands, and so the gap, were made self-consistent with spin–orbit coupling, with no atom moved.", "The crystal has an inversion, which with time reversal keeps every level twofold, so no band's spins are split.", "Coordinates of k are in the reciprocal axes of the conventional cell.", "The remaining notes are on the crystal's structure and ground state.", "The gap in r²SCAN+rVV10 is typically 20 to 30% too narrow, by our tests."], "structure": {"cell": {"a": 20.929, "b": 4.005, "c": 12.056, "beta": 118.65}, "sites": [["In", "4i", 0.1636, 0, 0.4394], ["Sb", "4i", 0.2038, 0, 0.0933], ["Sb", "4i", 0.4523, 0, 0.2222], ["Se", "4i", 0.0381, 0, 0.2162], ["Se", "4i", 0.1798, 0, 0.8594], ["Se", "4i", 0.2877, 0, 0.6556], ["Se", "4i", 0.4015, 0, 0.9768], ["Br", "4i", 0.395, 0, 0.4669]], "relaxed_in": "r²SCAN+rVV10", "starting_structure": "a measured one from the Crystallography Open Database"}, "values": {"r²SCAN_gap_without_the_coupling_eV": 1.29, "r²SCAN_gap_with_the_coupling_eV": 1.23, "valence_top_at": "near k = (0.46, 0, 0.08)", "conduction_bottom_at": "near k = (0.58, 0, −0.5)", "valence_spin_splitting_meV": 0, "valence_spin_splitting_coefficient_α_eV_Å": 0, "conduction_spin_splitting_meV": 0, "conduction_spin_splitting_coefficient_α_eV_Å": 0}, "measured": ["Measured: band gap 1.35 eV (UV-vis diffuse reflectance)."], "ground_state": {"method": "r²SCAN+rVV10", "program": "dft", "energy_above_hull_meV_per_atom": 0, "magnetic_order": "none"}, "notes_on_the_results": {"notes": ["Without the coupling, neither edge is a threefold level that lies clear of the other bands, so no split-off energy is given."]}, "run_times": {"this_property": ["r²SCAN single point (16 atoms, 24 k-points): 8 s on 4 vCPUs (AMD EPYC).", "r²SCAN single point (16 atoms, 81 k-points): 7 s on 16 vCPUs (AMD EPYC).", "r²SCAN single point with band energies, 2 runs (16 atoms, 24 k-points): 10 s (bands at 65 k-points) and 12 s (bands at 33 k-points) on 16 vCPUs.", "r²SCAN+SOC single point with band energies (16 atoms, 24 k-points, with a search for the band edges over many further k-points): 31 s on 16 vCPUs (Intel Xeon).", "Together these used 17 vCPU-minutes."]}}